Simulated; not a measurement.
{"formula": "CaHf2WO8", "space_group": "Cmmm", "property": "band gap", "method": {"name": "HSE06, without phonons or spin–orbit coupling, but for the values that name the coupling", "program": "dft", "known_error": "In our tests on 25 oxides of early transition metals to which it gave 2 to 4 eV, HSE06 missed the measured gap, mostly an edge of absorption, by 0.4 eV on average, and was usually too wide."}, "notes": ["HSE06's band edges were sought on its k-mesh, at points where the ground state's bands lie at or near their edges, and where its own levels pointed to a narrower gap. So a place that symmetry doesn't fix is usually taken from those bands, and is only rough.", "The change that spin–orbit coupling makes to the gap is from HSE06 made self-consistent with it.", "Coordinates of k are in the reciprocal axes of the conventional cell."], "values": {"band_gap_eV": 3.91, "gap_type": "indirect", "valence_top_at": "Γ", "conduction_bottom_at": "zone-boundary point k = (0, 0, 0.5)", "least_direct_gap_eV": 4.13, "least_direct_gap_at": "near k = (0, 0, 0.4)", "band_gap_with_spin_orbit_eV": 3.89, "least_direct_gap_with_spin_orbit_eV": 4.1}, "structure": {"cell": {"a": 6.773, "b": 6.878, "c": 6.507}, "sites": [["Ca", "2a", 0, 0, 0], ["Hf", "4l", 0, 0.5, 0.2454], ["W", "2d", 0, 0, 0.5], ["O", "4i", 0, 0.3197, 0], ["O", "4j", 0, 0.2875, 0.5], ["O", "8o", 0.1965, 0, 0.2913]], "relaxed_in": "r²SCAN", "starting_structure": "a calculated one from the Alexandria database"}, "ground_state": {"method": "r²SCAN", "program": "dft", "energy_above_hull_meV_per_atom": 117, "band_gap_eV": 2.89, "band_gap_with_spin_orbit_eV": 2.87, "magnetic_order": "none"}, "run_times": {"this_property": ["HSE06 single point with band energies, 2 runs (12 atoms): 7 s (32 k-points, bands at 1 k-point) and 22 s (64 k-points, bands at 4 k-points) on 16 vCPUs (AMD EPYC).", "HSE06+SOC single point with band energies (12 atoms, 32 k-points, bands at 1 k-point): 50 s on 16 vCPUs (AMD EPYC).", "Together these used 21 vCPU-minutes."]}}